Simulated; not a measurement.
{"formula": "Zr2TiNi3PdAs4", "space_group": "Pm", "property": "plasma frequency and Fermi velocity", "method": {"name": "r²SCAN", "program": "The DFT code and BoltzTraP2 26.3.1", "known_error": "In our tests on 28 metals, its plasma frequencies missed the measured ones by 13% in the median and were mostly too high, most of all in the magnets Fe and FeSn, at 1.7 and 2.6 times the measured."}, "notes": ["BoltzTraP2 interpolated the bands from 819 irreducible k-points. The sums over the Fermi surface are at 300 K, without spin–orbit coupling. The plasma frequency is Drude's, unscreened. All electrons are taken to have one mean free path λ, which isn't calculated. Correlations that make electrons heavier are left out."], "caution": "Some of these results are doubtful; see the notes after them.", "structure": {"cell": {"a": 6.365, "b": 3.805, "c": 7.352, "beta": 90.44}, "sites": [["Zr", "1a", 0, 0, 0], ["Zr", "1b", 0.4482, 0.5, 0.4981], ["Ti", "1a", 0.5043, 0, 0.8639], ["Ni", "1a", 0.1251, 0, 0.6278], ["Ni", "1b", 0.3265, 0.5, 0.1225], ["Ni", "1b", 0.8378, 0.5, 0.7356], ["Pd", "1a", 0.6024, 0, 0.2439], ["As", "1a", 0.1995, 0, 0.3121], ["As", "1a", 0.7503, 0, 0.5698], ["As", "1b", 0.2185, 0.5, 0.808], ["As", "1b", 0.7064, 0.5, 0.0411]], "relaxed_in": "r²SCAN", "starting_structure": "a calculated one from the Open Quantum Materials Database"}, "values": {"plasma_frequency_eV": 1.16, "rms_fermi_velocity_1e5_m_per_s": 2.27, "resistivity_times_mean_free_path_1e-16_ohm_m2": 92.9, "lowest_plasma_frequency_eV": 0.99, "highest_plasma_frequency_eV": 1.3, "resistivity_times_mean_free_path_along_best_axis_1e-16_ohm_m2": 72.8, "resistivity_times_mean_free_path_along_worst_axis_1e-16_ohm_m2": 126}, "ground_state": {"method": "r²SCAN", "program": "dft", "energy_above_hull_meV_per_atom": 43, "magnetic_order": "none"}, "notes_on_the_results": {"notes": ["The plasma frequency is 1.30 eV at 15° from [101], 1.17 along b and 0.99 at 7° from [10−1], with a root mean square of 1.16. On their own k-mesh, these sums have 0.16 states per eV and atom at the Fermi level.", "The resistivity times λ is 72.8 × 10⁻¹⁶ Ω m² at 16° from [101], 94.3 along b and 126 at 7° from [10−1], with a harmonic mean of 92.9.", "In this method it has few carriers, whose number rests on a slight overlap of the bands, so these figures are only rough."]}, "run_times": {"this_property": ["r²SCAN single point with band energies, 5 runs (11 atoms, 240 k-points): from 25 s (bands at 124 k-points) to 74 s (bands at 819 k-points) on 16 vCPUs (Intel Xeon), summing to 4.2 min.", "BoltzTraP2, band interpolation and Boltzmann transport, 3 runs (11 atoms, 4 bands): from 2 s (124 irreducible k-points) to 3 s (819 irreducible k-points) on 4 vCPUs (AMD EPYC), summing to 7 s.", "Together these used 67 vCPU-minutes."]}}